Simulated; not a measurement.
{"formula": "Pd4AgTe", "space_group": "P2_1/m", "property": "electric field gradients and quadrupole couplings", "method": {"name": "r²SCAN", "program": "our DFT code", "known_error": "In our tests on 74 crystals, 83 quadrupole couplings of various elements lay typically 10% from the measured ones, and within 25% four times in five, though small ones can be far off."}, "notes": ["The gradients are for atoms at rest. Vzz is the tensor's principal value of largest size. A coupling is the size of eQVzz/h, for the isotope's tabulated quadrupole moment Q (Stone, IAEA, INDC(NDS)-0833, 2021). A site's number counts its element's sites in the structure's order.", "Spin–orbit coupling is left out, which can move the gradients at and beside Te. In our tests it moved some heavy elements' by next to nothing, and Bi's in Bi₂Se₃ by over half."], "caution": "Some of these results are doubtful; see the notes after them.", "structure": {"cell": {"a": 4.943, "b": 4.655, "c": 8.96, "beta": 95.05}, "sites": [["Pd", "2e", 0.0226, 0.25, 0.0937], ["Pd", "2e", 0.1247, 0.25, 0.7477], ["Pd", "2e", 0.5404, 0.25, 0.2599], ["Pd", "2e", 0.5943, 0.25, 0.5717], ["Ag", "2e", 0.0677, 0.25, 0.4183], ["Te", "2e", 0.6513, 0.25, 0.8618]], "relaxed_in": "r²SCAN", "starting_structure": "a calculated one from the Alexandria database"}, "values": {"sites": {"Pd1": {"Vzz_1e21_V_per_m2": 3.33, "asymmetry": 0.3, "Vzz_axis": "towards a neighbouring Pd", "isotope": "105Pd", "quadrupole_coupling_size_MHz": 53.1, "highest_NQR_line_MHz": 15.7}, "Pd2": {"Vzz_1e21_V_per_m2": 3.46, "asymmetry": 0.41, "Vzz_axis": "along a", "isotope": "105Pd", "quadrupole_coupling_size_MHz": 55.2, "highest_NQR_line_MHz": 16.0}, "Pd3": {"Vzz_1e21_V_per_m2": -3.54, "asymmetry": 0.14, "Vzz_axis": "at 78° to its shortest bond (to Te)", "isotope": "105Pd", "quadrupole_coupling_size_MHz": 56.5, "highest_NQR_line_MHz": 16.9}, "Pd4": {"Vzz_1e21_V_per_m2": 4.01, "asymmetry": 0.06, "Vzz_axis": "along its bonds to Pd and Te", "isotope": "105Pd", "quadrupole_coupling_size_MHz": 64.0, "highest_NQR_line_MHz": 19.2}, "Ag": {"Vzz_1e21_V_per_m2": -1.49, "asymmetry": 0.13}, "Te": {"Vzz_1e21_V_per_m2": 8.13, "asymmetry": 0.98}}}, "ground_state": {"method": "r²SCAN", "program": "our DFT code", "energy_above_hull_meV_per_atom": 8, "magnetic_order": "none"}, "notes_on_the_results": {"notes": ["By Löwdin's projections, Pd2's d orbitals hold 9.43 electrons, and dxy + dx²−y² − (dxz + dyz)/2 − dz² is +0.16, with z along the axis of Vzz; Pd3's d orbitals hold 9.42 electrons, and dxy + dx²−y² − (dxz + dyz)/2 − dz² is −0.09, with z along the axis of Vzz; Pd4's d orbitals hold 9.43 electrons, and dxy + dx²−y² − (dxz + dyz)/2 − dz² is +0.15, with z along the axis of Vzz. These counts move charge from anions to cations, so they compare only between sites with like neighbours, and to about 0.03 electron. A positive imbalance makes Vzz more positive, but uneven p orbitals, which aren't counted, often outweigh it.", "The gradient at Pd1, Pd2, Pd3 and Pd4 is what is left of large parts that cancel. In our repeats of gradients over 0.3 × 10²¹ V/m² that passed our other checks, our DFT code's and VASP's sizes differed by over a quarter at 3 of 36 sites of Pd and 12 of 55 of Pt.", "At Ag and Te, a coarser mesh of k-points may change the gradient by up to a quarter, or by 0.04 × 10²¹ V/m² where it is small.", "Where the asymmetry is near 1, Vzz's sign and axis say little."]}, "run_times": {"this_property": ["Our DFT code, r²SCAN single point with electric field gradients, 2 runs (12 atoms): 17 s (450 k-points) and 34 s (910 k-points) on 16 vCPUs (AMD EPYC).", "Our DFT code, r²SCAN single point (12 atoms, 450 k-points): 24 s on 16 vCPUs (AMD EPYC).", "Together these used 20 vCPU-minutes."]}}